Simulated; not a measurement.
{"formula": "S", "space_group": "Fddd", "property": "relaxed structure and formation energy", "method": {"name": "r²SCAN+rVV10", "program": "dft", "known_error": "On crystals of molecules or chains in our tests, it missed measured formation enthalpies by 0.07 eV per atom and volumes by 3% on average. Its competing phases and elements may have used any of our builds. Put on one zero, their energies agreed within 0.13 meV per atom in nine of ten, but about one magnetic run in fifty ended in another state."}, "notes": ["A learned potential took the relaxation's first steps, and DFT finished it. No distortion of lower symmetry was looked for, except any that an order of spins or orbitals brings, so the crystal may be unstable against one.", "The hull is built from a list of measured and predicted phases of these elements, in the same method. Most of those were relaxed by a learned potential and then loosely by DFT, which in a few left the potential's cell as it was.", "A label such as S1 counts that element's sites, in the structure's order.", "In a crystal of molecules, the gap in r²SCAN+rVV10 was typically 35 to 45% narrower than by G₀W₀ in our tests."], "structure": {"origin_choice": 2, "cell": {"a": 10.345, "b": 12.696, "c": 24.438}, "sites": [["S", "32h", 0.0337, 0.2839, 0.4241], ["S", "32h", 0.0354, 0.0899, 0.8801], ["S", "32h", 0.0444, 0.2664, 0.0031], ["S", "32h", 0.1052, 0.0458, 0.6997]], "relaxed_in": "r²SCAN+rVV10", "before_relaxation": {"source": "a measured one from the Crystallography Open Database", "space_group": "Fddd", "origin_choice": 2, "cell": {"a": 10.465, "b": 12.866, "c": 24.486}, "sites": [["S", "32h", 0.0341, 0.2802, 0.4238], ["S", "32h", 0.036, 0.0923, 0.8795], ["S", "32h", 0.0427, 0.2702, 0.0041], ["S", "32h", 0.1058, 0.0473, 0.7015]]}}, "values": {"formation_energy_eV_per_atom": 0.0, "energy_above_hull_meV_per_atom": 0, "cohesive_energy_eV_per_atom": 3.08, "band_gap_eV": 2.22, "gap_is_direct": false, "least_direct_gap_eV": 2.39, "density_g_per_cm3": 2.12, "volume_Å3_per_atom": 25.08, "magnetic_order": "none", "dimensions_of_bonding": 0, "is_polar": false, "nearest_neighbours_Å": {"S–S": 2.05}, "neighbours": {"S1": "2 S at 2.06 Å (109° apart)", "S2": "2 S at 2.06 Å (110° apart)", "S3": "2 S at 2.06 Å (108° apart)", "S4": "2 S at 2.05 and 2.06 Å (109° apart)"}}, "measured": ["Measured at 298 K: a = 10.465 Å, b = 12.866 Å and c = 24.486 Å (Rettig and Trotter, Acta Crystallographica C, 1987; COD 9011362). The relaxed volume is 2.6% smaller. In the measured cell, the relaxed fractional coordinates put every atom within 0.06 Å of its measured place.", "The measured Debye temperature is 188 K, with the velocities taken at room temperature, from ultrasonic velocities, on a single crystal (Saunders et al., Proceedings of the Royal Society of London Series A, 1986).", "The measured heat capacity is 22.7 J/(K·mol of atoms), at 298 K (assessed by Robie and Hemingway, U.S. Geological Survey Bulletin 2131, 1995).", "The measured standard entropy is 32.05 J/(K·mol of atoms), at 298 K (assessed by Robie and Hemingway, U.S. Geological Survey Bulletin 2131, 1995).", "The measured highest zone-centre phonon that isn't an LO mode is 477 cm⁻¹, the highest of the modes with A_g symmetry, below 20 K, by vibrational spectroscopy (quoted by George et al., arXiv:1609.07980, 2016).", "Measured: band gap 2.5 eV.", "Measured: cohesive energy 66.1 kcal/mol (0 K).", "Measured: cohesive energy 2.86 eV per atom.", "Measured: cohesive energy 279 kJ/mol (atomisation enthalpy).", "Measured: density 2.07 g/cm³ (octahedral (orthorhombic), 273 K).", "Measured: density 2.07 g/cm³ (S8 molecular solid, 298 K).", "Measured: density 2.07 g/cm³ (rhombic α, 293 K).", "Measured on S (monoclinic, P21/c): formation enthalpy 0.3 kJ/mol, or 0.00311 eV/atom (298 K, relative to rhombic S).", "Measured on S (monoclinic, P21/c): formation enthalpy 0.3 kJ/mol (298 K, relative to rhombic S).", "Measured on S (monoclinic, P21/c): formation enthalpy 0.297 kJ/mol (298 K, relative to orthorhombic sulfur).", "Measured: volume 26.15 Å³/atom (293 K, diffraction)."], "notes_on_the_results": {"notes": ["The strongest bonds, judged by their lengths, form separate S₈ groups, and the shortest contact between those is S–S at 3.33 Å.", "The formation energy is relative to orthorhombic S₈.", "Another structure of this formula, a measured one (COD 9009801) in space group P2/c, lies 4 meV per atom above the crystal, which counts as a tie, and its volume is about 2% larger.", "The relaxed crystal is itself among the listed phases, one from the Materials Project, and the Materials Project or the COD lists a sample in its space group.", "No moments survive from a start with parallel spins.", "The band gap is indirect, from Γ to a point near k = (0.87, 0, 0.04). The least direct gap lies at Γ. Here k is in the reciprocal axes of the conventional cell."]}, "run_times": {"relaxation_and_ground_state": ["The learned potential PET-MAD, first guess at the structure, which DFT may not use (32 atoms): 10 s on 4 vCPUs (Intel Xeon).", "r²SCAN+rVV10 single point (32 atoms, 15 k-points, spin-polarised): 32 s on 4 vCPUs (Intel Xeon 6975P-C).", "r²SCAN+rVV10 relaxation (32 atoms, 15 k-points, 9 steps): 59 s on 4 vCPUs (Intel Xeon).", "r²SCAN+rVV10 relaxation (32 atoms, 63 k-points, 2 steps): 3 s on one H100 GPU.", "r²SCAN+rVV10 single point with band energies, 2 runs (32 atoms, 15 k-points): 3 s (bands at 20 k-points) and 3 s (bands at 42 k-points) on one H100 GPU.", "r²SCAN+rVV10 single point with band energies (32 atoms, 15 k-points, bands at 15 k-points): 24 s on 4 vCPUs (Intel Xeon 6975P-C).", "Together these used 8.3 vCPU-minutes and 8 s of an H100."]}}